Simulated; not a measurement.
{"formula": "Zr5H8", "space_group": "I4/m", "property": "optical response and colour of a metal", "method": {"name": "r²SCAN", "program": "dft", "known_error": "In our tests on 21 metals, its reflectance near 633 nm missed the measured one by 4 percentage points in the median, but by 19 to 28 in copper, TiN and AuAl₂, and in an earlier test by 38 in VN."}, "notes": ["The spectrum is that of independent particles, without local fields or spin–orbit coupling. The free electrons' damping isn't calculated, but taken as 0.1 eV. The transitions between bands are smeared by 0.1 eV, and their lifetimes, which would smooth peaks and dips, are left out.", "A reflectance is a flat surface's at normal incidence, and the colour is that of its mirror reflection in daylight. They and ε are means over polarisations. The film is free-standing and has that mean ε, and the sunlight is AM1.5G. The sphere is far smaller than the wavelength, and a value for a range is a mean over photon energy.", "The lowest plasmon is taken as the first energy at which ε₁ rises through zero with an ε₂ under 2, or under 5 if that zero is sharp. The strongest peak of energy loss can lie far higher. Over 8 eV ε₁ often grazes zero, so the plasmon can be many eV wide, and another zero could have counted. Its energy hasn't been tested against measurement."], "values": {"unscreened_plasma_energy_of_free_electrons_eV": 3.35, "least_unscreened_plasma_energy_over_polarisations_eV": 3.2, "polarisation_of_plasmon_and_onset": "along c", "lowest_plasmon_eV": 18.13, "interband_onset_eV": null, "reflectance_percent": {"450 nm": 45, "550 nm": 49, "633 nm": 51, "650 nm": 51}, "permittivity_at_633_nm": {"ε1": -0.39, "ε2": 16}, "interband_ε2": {"0.5 eV": 37, "0.75 eV": 29, "1 eV": 27, "1.25 eV": 26, "1.5 eV": 21, "2 eV": 16, "3 eV": 10, "5 eV": 6.9}, "plasmonic_quality_−ε1/ε2_at_633_nm": 0.02, "colour_CIELAB": {"L*": 75, "a*": 1, "b*": 4, "C*": 4}, "sunlight_absorbed_by_an_opaque_piece_percent": 47, "daylight_through_a_10_nm_film_percent": 31, "width_of_hyperbolic_range_eV": 0.0, "absorption_of_a_small_sphere_in_water_um2_per_um3": {"400 to 700 nm": 19, "700 to 1350 nm": 6.2}, "mean_interband_ε2_from_800_to_2500_nm": 27}, "structure": {"cell": {"a": 7.526, "c": 4.804}, "sites": [["Zr", "2a", 0, 0, 0], ["Zr", "8h", 0.1899, 0.4039, 0], ["H", "16i", 0.0997, 0.1997, 0.2514]], "relaxed_in": "r²SCAN", "starting_structure": "a calculated one from the Open Quantum Materials Database"}, "ground_state": {"method": "r²SCAN", "program": "dft", "energy_above_hull_meV_per_atom": 4, "magnetic_order": "none"}, "notes_on_the_results": {"notes": ["The free electrons' plasma energy is 3.35 eV (3.2 across c and 3.6 along c). The plasmon is given for light polarised along c, where the crystal conducts best. That polarisation's ε₁ first rises through zero at 0.98 eV, but with an ε₂ of 27 that is too damped to count as a plasmon. The lowest zero that is sharp, or has little loss, is the plasmon at 18.13 eV.", "Up to 8 eV, the mean ε₂ of the transitions between bands has a local peak of 8.1 at 5.2 eV. For light polarised along c, the ε₂ of the transitions between bands is already over 1 at 0.3 eV, the lowest energy that is looked at, so no onset is given. A clear window, in which it stays under 1 just above the plasmon, is looked for only where the plasmon lies under 5 eV.", "The absorption of a small sphere of it in water has no strong, clear peak between 0.5 and 5 eV, but rises to 52 μm² per μm³ by 5 eV. The sphere's plasmon needs ε₁ near −3.5 and a small ε₂.", "From 4.15 eV to 4.43 eV, ε₁ is negative for one polarisation and positive for another, and that is the widest of several such stretches. But to count as hyperbolic it has to be larger in size than ε₂ in both, and no such range is 0.05 eV wide. Within that stretch it comes nearest at 4.28 eV, where ε is −0.23 + 6.9i across c and 0.28 + 7.0i along c."]}, "run_times": {"this_property": ["r²SCAN single point with independent-particle optics (13 atoms, 500 k-points, 250-point k-mesh for the optics, 106 bands, k·p interpolation between the k-points): 74 s on 4 vCPUs (Intel Xeon)."]}}